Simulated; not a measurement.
{"formula": "ZnS", "space_group": "P6_3mc", "property": "piezoelectric response", "method": {"name": "r²SCAN, from the Berry phases and stresses of strained cells, the Born charges and the vibrations at Γ, at 0 K", "program": "dft", "known_error": "In our tests of r²SCAN on three crystals like wurtzite, d₃₃ was 2 to 20% from the measured one, and a soft crystal's coefficients, or those whose electrons' and atoms' parts largely cancel, can be much further off."}, "notes": ["The coefficients are the independent ones of one domain, in Voigt's notation, with x along a and y in the plane of a and b. e is for a held strain, and d for a free crystal. Both change sign in the inverted crystal.", "The remaining notes are on the crystal's structure and ground state.", "The gap in r²SCAN is typically 20 to 30% too narrow, by our tests."], "caution": "Some of these results are doubtful; see the notes after them.", "values": {"largest_longitudinal_e_C_per_m2": 0.16, "largest_longitudinal_d_pC_per_N": 1.6, "largest_shear_d_pC_per_N": 2.6, "size_of_hydrostatic_d_pC_per_N": 0.1, "largest_longitudinal_g_mV_m_per_N": 20.7, "largest_thickness_coupling_k2_percent": 0.2, "largest_shear_thickness_coupling_k2_percent": 0.3, "largest_clamped_film_e31f_C_per_m2": 0.14, "largest_harvesting_figure_GPa": 0.25, "e_C_per_m2": {"e15": -0.08, "e31": -0.08, "e33": 0.16}, "d_pC_per_N": {"d15": -2.6, "d31": -0.8, "d33": 1.6}, "elastic_constants_GPa": {"C11": 130, "C12": 60.4, "C13": 45.4, "C33": 146, "C44": 30.9}}, "structure": {"cell": {"a": 3.81, "c": 43.577}, "sites": [["Zn", "2a", 0, 0, 0], ["Zn", "2a", 0, 0, 0.2142], ["Zn", "2b", "1/3", "2/3", 0.0714], ["Zn", "2b", "1/3", "2/3", 0.2856], ["Zn", "2b", "1/3", "2/3", 0.4286], ["Zn", "2b", "1/3", "2/3", 0.6428], ["Zn", "2b", "1/3", "2/3", 0.8571], ["S", "2a", 0, 0, 0.0535], ["S", "2a", 0, 0, 0.2677], ["S", "2b", "1/3", "2/3", 0.1249], ["S", "2b", "1/3", "2/3", 0.3391], ["S", "2b", "1/3", "2/3", 0.4821], ["S", "2b", "1/3", "2/3", 0.6963], ["S", "2b", "1/3", "2/3", 0.9107]], "relaxed_in": "r²SCAN", "starting_structure": "a calculated one from the Materials Project"}, "ground_state": {"method": "r²SCAN", "program": "dft", "energy_above_hull_meV_per_atom": 0, "magnetic_order": "none"}, "notes_on_the_results": {"notes": ["The longitudinal e is largest in size along c, at +0.16 C/m². Of that, −0.76 comes from the electrons with the atoms held, and +0.92 from the atoms' shifts, which follow the vibration at 273 cm⁻¹ (67% S and 33% Zn, by kinetic energy).", "A plate's most nearly longitudinal thickness vibration has a coupling k² of up to 0.2%, with the plate's normal along c. Along it, the static permittivity with the cell held is 8.6, and the stiffness against stretching is 146 GPa. A shear thickness vibration's k² is up to 0.3%, with the normal along any direction 32° from c. Its motion is along (x, y, z) = (0.91, 0.00, −0.42) if the normal lies between x and z, with an e of 0.10 C/m² in size and a stiffness at zero field of 42.1 GPa. The static permittivity along that normal is 8.5.", "In a film that its substrate holds in the plane, the transverse coefficient e₃₁,f, which is the charge on its faces for a stretch in the plane, is up to 0.14 C/m² in size, with the film's normal along any direction 63° from c. With that normal, e₃₁,f is +0.14 C/m² for a stretch along (x, y, z) = (−0.45, 0.00, 0.89) if the normal lies between x and z, against 0.00 for one across that. Of the +0.14, −0.66 comes from the electrons with the atoms held, and +0.80 from the atoms' shifts, to which the vibration at 273 cm⁻¹ (67% S and 33% Zn, by kinetic energy) gives +0.55. The harvesting figure e₃₁,f²/ε is up to 0.25 GPa, with the normal along any direction 63° from c, where the film's relative permittivity is 8.5.", "In size, the largest longitudinal d is 1.6 pC/N, along c. The largest voltage coefficient g of a plate with electrodes on its faces, which is d over the free crystal's permittivity, both along its normal, is 20.7 mV m/N, along c. The largest shear coefficient of any cut is 2.6 pC/N in size, with the field along any direction normal to c, and the shear in a plane that contains the field. The hydrostatic coefficient, which is the polarisation that an equal pressure on all sides gives, is 0.1 pC/N in size. For a field along the polar axis, in whichever sense gives the larger result, the least of the three principal strain coefficients is −0.8 pC/N. That is no further from zero than its error of 0.8 pC/N, so its sign isn't settled.", "The electrons' and the atoms' parts largely cancel, so e and the figures that follow from it are rough."]}, "run_times": {"this_property": ["r²SCAN DFPT Γ-point phonons, permittivity and Born charges with their ground state (28 atoms, 49 k-points, further k-points of its own for the field's response): 4.1 min on 16 vCPUs (AMD EPYC).", "r²SCAN single point with Berry-phase polarisation, 3 runs (28 atoms, 49 k-points): 1.8 to 1.9 min each on 4 vCPUs (AMD EPYC), summing to 5.5 min.", "r²SCAN single point with Berry-phase polarisation, 2 runs (28 atoms, 49 k-points): 57 to 78 s each on 16 vCPUs (AMD EPYC).", "Together these used 2.1 vCPU-hours."]}}